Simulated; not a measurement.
{"formula": "Ca2CdSb2", "space_group": "Cmc2_1", "property": "Mössbauer parameters", "of": {"nucleus": "121Sb"}, "method": {"name": "r²SCAN+rVV10", "program": "dft", "known_error": "In our tests its isomer shifts missed 16 measured ones by 0.5 mm/s on average, and its quadrupole couplings missed 83 measured ones of various elements, three of them Sb's, by 10% in the median."}, "notes": ["The parameters are for atoms at rest. Velocities are for the γ ray of 37.13 keV. The coupling is eQVzz, for the ground level's tabulated quadrupole moment Q of −543 mb (Stone, IAEA, INDC(NDS)-0833, 2021). A site's number counts its element's sites in the structure's order.", "The isomer shift is against InSb, from the density at the nucleus by a straight line that is fitted to the measured shifts of 16 sites. In our tests that line put InSb itself at +0.47 mm/s, and not at zero. How well it ranks similar crystals hasn't been tested.", "Spin–orbit coupling is left out, which can move the gradients at and beside Sb. In our tests it moved some heavy elements' by next to nothing, and Bi's in Bi₂Se₃ by over half.", "The remaining notes are on the crystal's structure and ground state.", "Without spin–orbit coupling, a narrow gap in r²SCAN+rVV10 of a compound of Sb, Te, Hg or Tl can be too wide as well as too narrow.", "With spin–orbit coupling a gap in r²SCAN+rVV10 is usually too narrow, so it needn't be nearer the real one than the gap without."], "values": {"sites": {"Sb1": {"isomer_shift_mm_per_s": 1.05, "quadrupole_coupling_mm_per_s": 7.1, "Vzz_1e21_V_per_m2": -16.2, "asymmetry": 0.04, "Vzz_axis": "at 83° to its shortest bond (to Cd)"}, "Sb2": {"isomer_shift_mm_per_s": 1.09, "quadrupole_coupling_mm_per_s": -6.55, "Vzz_1e21_V_per_m2": 14.9, "asymmetry": 0.59, "Vzz_axis": "at 43° to its shortest bond (to Cd)"}}, "mean_isomer_shift_mm_per_s": 1.07}, "structure": {"cell": {"a": 4.619, "b": 17.438, "c": 7.27}, "sites": [["Ca", "4a", 0, 0.0228, 0], ["Ca", "4a", 0, 0.1979, 0.3152], ["Cd", "4a", 0, 0.4017, 0.1719], ["Sb", "4a", 0, 0.1786, 0.7859], ["Sb", "4a", 0, 0.4327, 0.7797]], "relaxed_in": "r²SCAN+rVV10", "starting_structure": "a calculated one from the Open Quantum Materials Database"}, "ground_state": {"method": "r²SCAN+rVV10", "program": "dft", "energy_above_hull_meV_per_atom": 0, "magnetic_order": "none"}, "notes_on_the_results": {"notes": ["By Löwdin's projections, Sb1's valence shell holds 1.67 s and 4.38 p electrons, of which the p orbital along the axis of Vzz holds 1.53 electrons, and the two across it 1.42 each on average; Sb2's valence shell holds 1.63 s and 4.31 p electrons, of which the p orbital along the axis of Vzz holds 1.39 electrons, and the two across it 1.46 each on average. These counts move charge from anions to cations, so they compare only between sites with like neighbours, and to about 0.03 electron. In our tests an imbalance of under 0.2 electron followed the gradient poorly. In a few test crystals an s electron was worth about −19 mm/s of shift, and a p electron +1."]}, "run_times": {"this_property": ["r²SCAN+rVV10 single point with electric field gradients (10 atoms, 160 k-points): 63 s on 4 vCPUs (Intel Xeon).", "r²SCAN+rVV10 single point (10 atoms, 160 k-points): 1.7 min on 4 vCPUs (Intel Xeon).", "Together these used 11 vCPU-minutes."]}}